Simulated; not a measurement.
{"formula": "OsB2", "space_group": "Pmmn", "property": "the elastic constants, and the bulk, shear and Young's moduli", "method": {"name": "small strains, starting from the crystal as relaxed in revPBE+D3", "program": "our DFT code", "run_in": "revPBE+D3", "as_run": ["Our DFT code strained the relaxed crystal, in revPBE+D3."], "in_general": "The cell is strained slightly along each independent direction, its atoms are relaxed, and the elastic constants are read from the stresses, in the ground state's own method and magnetic order. The moduli are Hill's means for a dense polycrystal at 0 K. They say how a perfect crystal gives at first, and nothing of when it yields or breaks. Our DFT code, VASP or ABINIT gives the forces and stresses, and our own scripts fit the constants to them. Outside our DFT code they also relax the atoms, and they correct VASP's stress for its cutoff."}, "notes": ["Our DFT code strained the relaxed crystal, in revPBE+D3."], "values": {"bulk_modulus_in_GPa": 334, "shear_modulus_in_GPa": 189, "Young's_modulus_in_GPa": 477}, "structure": {"origin_choice": 2, "cell": {"a": 2.849, "b": 4.646, "c": 4.06}, "sites": [["Os", "2a", 0.25, 0.25, 0.1521], ["B", "4e", 0.25, 0.0563, 0.6371]], "relaxed_in": "revPBE+D3", "starting_structure": "a measured one from the Crystallography Open Database"}, "notes_on_the_results": {"notes": ["Elastic constants in GPa (atoms relaxed under strains of about 2%, x along a and y in the plane of a and b): C₁₁ = 584, C₁₂ = 190, C₁₃ = 128, C₂₂ = 604, C₂₃ = 192, C₃₃ = 827, C₄₄ = 230, C₅₅ = 87.8, C₆₆ = 208.", "A polycrystal, by Hill's mean: bulk modulus 334 GPa, shear modulus 189 GPa, Young's modulus 477 GPa, Poisson's ratio 0.26."]}, "run_times": {"this_calculation": ["Our DFT code, revPBE+D3 relaxation in a fixed cell for the elastic constants, 6 runs (6 atoms, 6,120 k-points): from 19 s (4 steps) to 28 s (5 steps) on 16 vCPUs (AMD EPYC), summing to 2.4 min."]}}